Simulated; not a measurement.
{"formula": "Sc4CBr4Cl", "space_group": "C2/m", "property": "orbital make-up of the electronic states", "method": {"name": "r²SCAN+rVV10, with Löwdin's projections of the states", "program": "our DFT code", "known_error": "In our tests on 61 crystals, our DFT code and VASP agreed within 0.05 eV on a centre and 1 point on a share nine times in ten, but another choice of orbitals often changes a share by 10 to 60% of itself, and typically moves a centre by 0.1 eV, or by 0.3 for an early metal's d and 0.7 for a metal's p."}, "notes": ["Our DFT code projects the states on free atoms' orbitals, made orthogonal by Löwdin's method, and our own script averages over energy, so counts and shares are approximate.", "A shell's centre is the mean energy of the middle 80% of its filled states, over all its element's atoms, and its marks are the means around their 10% and 90% points. Its count includes its share of the bonds, so a formally empty shell has one too.", "Energies are from the Fermi level, and states are counted down to −17 eV. A shell may have gaps between its marks, so its centre is a mean and needn't be a level. Weight in a distant band can pull a mark far out, and the centre too.", "Densities of states are of both spins, and are converged to about 5%, except beside narrow peaks and in dips. Those at the Fermi level are averaged over about 0.1 eV, so beside a steep edge they take in its tail.", "The rest of the states lies in shells that aren't named, such as most elements' outer s, or in no orbital, as between the atoms. Most metals' empty p shells aren't projected on, so their neighbours' counts and shares take in part of that weight.", "The d shell of Sc is wide enough to take in part of the neighbours' states, so its weight in the filled states and at the Fermi level can be too high.", "These states are calculated without spin–orbit coupling, which would split Br 4p."], "caution": "The crystal's structure or ground state is in some doubt; see the notes after the results.", "values": {"filled_shells": {"Sc 3d": {"electrons_per_atom": 1.8, "centre_eV": -2.87, "lower_mark_eV": -7.0, "upper_mark_eV": -0.2}, "C 2p": {"electrons_per_atom": 3.5, "centre_eV": -3.03, "lower_mark_eV": -3.8, "upper_mark_eV": -2.7}, "Br 4p": {"electrons_per_atom": 5.3, "centre_eV": -5.62, "lower_mark_eV": -6.9, "upper_mark_eV": -4.5}, "Cl 3p": {"electrons_per_atom": 5.6, "centre_eV": -5.79, "lower_mark_eV": -7.0, "upper_mark_eV": -4.5}}, "states_at_the_fermi_level_per_eV_per_atom": 0.41, "mean_states_per_eV_per_atom_in_ranges_from_the_fermi_level": {"−1.5 to 0 eV": 0.2, "−0.3 to 0 eV": 0.42, "0 to 0.3 eV": 0.31, "0 to 1.5 eV": 0.45}, "shares_at_the_fermi_level_percent": {"Sc 3d": 88, "Br 4p": 5, "C 2p": 1, "Cl 3p": 1, "the rest": 4}, "states_at_the_fermi_level_per_eV_per_atom_of_its_element": {"Sc 3d": 0.9, "C 2p": 0.057, "Br 4p": 0.054, "Cl 3p": 0.033}}, "structure": {"cell": {"a": 16.801, "b": 3.558, "c": 7.374, "beta": 102.67}, "sites": [["Sc", "4i", 0.1341, 0, 0.0701], ["Sc", "4i", 0.4996, 0, 0.204], ["C", "2a", 0, 0, 0], ["Br", "4i", 0.3314, 0, 0.1766], ["Br", "4i", 0.3362, 0, 0.6543], ["Cl", "2c", 0, 0, 0.5]], "relaxed_in": "r²SCAN+rVV10", "starting_structure": "a calculated one from the Open Quantum Materials Database"}, "ground_state": {"method": "r²SCAN+rVV10", "program": "our DFT code", "energy_above_hull_meV_per_atom": 9, "magnetic_order": "none"}, "notes_on_the_results": {"notes": ["Within 1.5 eV of the Fermi level the density of states, per eV and atom and averaged over about 0.1 eV, is highest (1.07) at +1.40 eV. Unaveraged, it is under 0.002, as in a gap or a very light band, from about −2.54 to −0.94 eV.", "The remaining notes are on the crystal's structure and ground state.", "The crystal's strongest bonds, judged by their lengths, formed layers before its relaxation, and now form a three-dimensional network."]}, "run_times": {"this_property": ["Our DFT code, r²SCAN+rVV10 single point with density of states (10 atoms, 500 k-points, 3,249-point k-mesh for the density of states): 85 s on 16 vCPUs (Intel Xeon)."]}}